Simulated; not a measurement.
{"formula": "Am3NbO6", "space_group": "P2_1/c", "property": "electric field gradients and quadrupole couplings", "method": {"name": "r²SCAN", "program": "dft", "known_error": "In our tests on 74 crystals, none a known magnet or with a U, 83 quadrupole couplings lay typically 10% from the measured ones, but small ones can be far off, and in four salts with nearly degenerate d orbitals Fe's Mössbauer splittings were mostly 1.6 to 3 times too large."}, "notes": ["The gradients are for atoms at rest. Vzz is the tensor's principal value of largest size. A coupling is the size of eQVzz/h, for the isotope's tabulated quadrupole moment Q (Stone, IAEA, INDC(NDS)-0833, 2021). A site's number counts its element's sites in the structure's order.", "Spin–orbit coupling is left out, which can move the gradients at and beside Am. In our tests it moved some heavy elements' by next to nothing, and Bi's in Bi₂Se₃ by over half.", "The gradients are those of the magnetic state, whose order, uneven filling of the orbitals or slight distortion can give a site a gradient or an asymmetry that the structure's symmetry forbids. Where it makes a site's atoms differ, the largest is given. An NQR line leaves out the hyperfine field of that order, which would split it.", "The remaining notes are on the crystal's structure and ground state.", "Nearly all the compounds of Am from which the hull is built are copies of like elements' compounds, so a missing competing phase is likelier than usual.", "A partly filled 5f shell has several states in r²SCAN, and a calculation can end in one that is up to 0.1 eV per atom above the lowest, with another gap and another ranking of the magnetic orders. In our tests against measurement, r²SCAN bound trivalent americium too weakly, by about 0.8 eV for each Am atom, and tetravalent by 0.4. So it can make americium divalent where it really isn't.", "The ground state's moments on americium are the spins alone, without the orbital moments that spin–orbit coupling brings. In trivalent americium, the usual kind, the orbital moment cancels the spin, so americium may really have no moment.", "r²SCAN puts the filled 5f levels of americium too high and the empty ones too low, so the real gap may be much wider than r²SCAN's, as it was by 1.5 to 2 eV in our tests of three dioxides.", "The ground state's band edges weren't searched for again with spin–orbit coupling, so its gap with that may be too wide. The ground state's two gaps alone don't show whether spin–orbit coupling has inverted the bands.", "With spin–orbit coupling a gap in r²SCAN is usually too narrow, unless the bands are inverted, so it needn't be nearer the real one than the gap without.", "r²SCAN can choose the wrong magnetic order, or give one to a crystal that really has none."], "caution": "Some of these results are doubtful; see the notes after them.", "structure": {"cell": {"a": 5.812, "b": 5.98, "c": 10.072, "beta": 124.21}, "sites": [["Am", "2a", 0, 0, 0], ["Am", "4e", 0.2713, 0.0578, 0.7497], ["Nb", "2d", 0.5, 0, 0.5], ["O", "4e", 0.1549, 0.0405, 0.2751], ["O", "4e", 0.2877, 0.6853, 0.0634], ["O", "4e", 0.3946, 0.2215, 0.0682]], "relaxed_in": "r²SCAN", "starting_structure": "a guess, made by putting other elements into another crystal's structure, with its cell estimated from like compounds, by learned potentials and a fit to DFT's volumes"}, "values": {"sites": {"Am1": {"Vzz_1e21_V_per_m2": null}, "Am2": {"Vzz_1e21_V_per_m2": null}, "Nb": {"Vzz_1e21_V_per_m2": -2.62, "asymmetry": 0.36, "Vzz_axis": "at 33° to its shortest bond (to O)", "isotope": "93Nb", "quadrupole_coupling_size_MHz": 20.3, "highest_NQR_line_MHz": 3.34}, "O1": {"Vzz_1e21_V_per_m2": 0.68, "asymmetry": 0.71, "isotope": "17O", "quadrupole_coupling_size_MHz": 0.419, "highest_NQR_line_MHz": 0.116}, "O2": {"Vzz_1e21_V_per_m2": 1.45, "asymmetry": 0.11, "isotope": "17O", "quadrupole_coupling_size_MHz": 0.898, "highest_NQR_line_MHz": 0.269}, "O3": {"Vzz_1e21_V_per_m2": 1.66, "asymmetry": 0.66, "isotope": "17O", "quadrupole_coupling_size_MHz": 1.03, "highest_NQR_line_MHz": 0.288}}}, "ground_state": {"method": "r²SCAN", "program": "dft", "energy_above_hull_meV_per_atom": 11, "magnetic_order": "antiferromagnetic"}, "notes_on_the_results": {"notes": ["In 10²¹ V/m², Vzz comes out as −12.3 (asymmetry 0.56) at Am1 and +30.0 (asymmetry 0.88) at Am2. That isn't given as a value, since the f shell may be partly filled, and this calculation can't be relied on for which of its orbitals are filled.", "By Löwdin's projections, Nb's d orbitals hold 3.10 electrons, and dxy + dx²−y² − (dxz + dyz)/2 − dz² is −0.08, with z along the axis of Vzz. These counts move charge from anions to cations, so they compare only between sites with like neighbours, and to about 0.03 electron. A positive imbalance makes Vzz more positive, but uneven p orbitals, which aren't counted, often outweigh it.", "Where the asymmetry is near 1, Vzz's sign and axis say little."]}, "run_times": {"this_property": ["r²SCAN single point with electric field gradients (40 atoms, 72 k-points, spin-polarised): 3.6 min on 16 vCPUs (Intel Xeon).", "r²SCAN single point (40 atoms, 72 k-points, spin-polarised): 3.5 min on 16 vCPUs (Intel Xeon).", "Together these used 1.9 vCPU-hours."]}}